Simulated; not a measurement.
{"formula": "CsAg2PS4", "space_group": "I222", "property": "band gap", "method": {"name": "HSE06, without phonons or spin–orbit coupling, but for the values that name the coupling", "program": "dft", "known_error": "In our tests on 80 compounds of Cu or Ag, HSE06 missed the measured gap by 0.35 eV on average, and was usually too narrow."}, "notes": ["Coordinates of k are in the reciprocal axes of the conventional cell."], "values": {"band_gap_eV": 2.45, "gap_type": "indirect", "valence_top_at": "zone-boundary point k = (0, 0, 1)", "conduction_bottom_at": "Γ", "least_direct_gap_eV": 2.56, "least_direct_gap_at": "zone-boundary point k = (0, 0, 1)", "band_gap_with_spin_orbit_eV": 2.45}, "structure": {"cell": {"a": 6.439, "b": 7.382, "c": 8.464}, "sites": [["Cs", "2a", 0, 0, 0], ["Ag", "4j", 0, 0.5, 0.1801], ["P", "2c", 0, 0, 0.5], ["S", "8k", 0.179, 0.1682, 0.3617]], "relaxed_in": "r²SCAN+rVV10", "starting_structure": "a calculated one from the Alexandria database"}, "ground_state": {"method": "r²SCAN+rVV10", "program": "dft", "energy_above_hull_meV_per_atom": 14, "band_gap_eV": 1.71, "magnetic_order": "none"}, "notes_on_the_results": {"notes": ["Spin–orbit coupling doesn't change the gap in r²SCAN on this structure, and so is taken not to change HSE06's."]}, "run_times": {"this_property": ["HSE06 single point with band energies (8 atoms, 45 k-points, bands at 2 k-points): 24 s on 16 vCPUs (Intel Xeon).", "r²SCAN single point, 2 runs (8 atoms): 17 s (45 k-points) and 29 s (192 k-points) on 4 vCPUs (Intel Xeon).", "r²SCAN single point with band energies, 2 runs (8 atoms, 45 k-points): 16 s (bands at 8 k-points) and 36 s (bands at 70 k-points) on 4 vCPUs (Intel Xeon).", "r²SCAN+SOC single point with band energies (8 atoms, 45 k-points, with a search for the band edges over many further k-points): 69 s on 16 vCPUs (Intel Xeon).", "Together these used 31 vCPU-minutes.", "Of these, the runs added for a study of the band edges with spin–orbit coupling (methods run: r²SCAN, r²SCAN+SOC) used 25 vCPU-minutes.", "A calculation may also rest on runs that weren't added for it."]}}